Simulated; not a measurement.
{"subject": "Diffusion of one Ir adatom at an A step (with a square microfacet), with Ta in every second site of its edge, of Ir(111)", "series": ["Ir adatoms at an A step (with a square microfacet) of Ir(111), with a solute in its edge, in which the solute changes"], "substrate": "The cell has Ir₇₈Ta₂ and one adatom, in 10.84 × 11.18 Å at 90°, and is 24.3 Å high. It was cut from the fcc crystal (a = 3.834 Å in r²SCAN+rVV10), with close-packed rows along x, and its lowest 40 atoms are held. The slab is the vicinal (3 2 2) face, whose straight steps have no kinks and lie only four or five rows apart. The added element's arrangement is a chosen model, and wasn't compared with others, such as mixed, clustered or misfitted ones. The clean slab was relaxed in each semilocal method, also from one random shake, which found nothing lower by over 0.02 eV. No other reconstruction was tried, whatever the real face does.", "method": {"r²SCAN+rVV10": "Plane-wave PAW in the DFT code, with a cutoff of 570 eV (the middle of a smooth one), 3 × 3 k-points centred on Γ, Gaussian smearing of 0.15 eV extrapolated to zero, and a dipole correction. Spin is collinear, with a free moment. Each site and saddle is converged to 0.03 eV/Å on DFT's own forces, and each saddle's DFT curvature along its path is negative or nearly zero, unless a doubt says otherwise. Forces had an SCF tolerance of 1e-6 eV an atom, which is looser than the default. Each energy had the default, and the program's search for lower electronic states.", "PBEsol": "Converged in the same way at its own lattice constant (-0.1%), with a cutoff of 420 eV. Its points began at r²SCAN+rVV10's, and it had no search of its own for other sites or paths.", "RPBE": "Converged in the same way at its own lattice constant (+1.4%), with a cutoff of 420 eV. Its points began at r²SCAN+rVV10's, and it had no search of its own for other sites or paths.", "search": "The learned potential PET-MAD-S v1.6.0, corrected to this case's 49 r²SCAN+rVV10 points, proposed the structures. From 22 unlike places it found 9 sites and traced 5 paths between sites, and 5 exchanges with one surface atom, of which DFT followed the lowest if it came within about 0.6 eV of the hops. Every energy here is DFT's, but which sites a saddle joins, and the stability of each point in other directions, rest on that corrected potential.", "left_out": "The energies have no zero-point or thermal part, and no spin–orbit coupling. The cell is neutral, and the surface has no defects but those named."}, "known_errors": ["Against 5 measured barriers along steps, r²SCAN+rVV10's median error is 35% (0.27 eV), and against 10 measured Ehrlich–Schwoebel barriers it is 0.15 eV (120% of their mean size), with 0.68 eV the worst. PBEsol's are 39% and 136%, and RPBE's 30% and 98%. Always guessing the median measured value would err by 18% and 0.05 eV (44%), so both miss our marks. It was noticed afterwards that one measured descent probably counts from a trap at the step's brink. Counted so, r²SCAN+rVV10's median error falls to 0.10 eV (85%), which still misses. Real steps have kinks, at which descent can be easier. On flat faces, mostly of metals, r²SCAN+rVV10's barriers have a median error of 26% against 87 measurements, which misses our mark of 20%.", "Against 26 measured adsorption energies of metal atoms, nearly all on metals, r²SCAN+rVV10's median error is 26% (0.53 eV; always guessing the measured median gives 15%), and it binds too strongly in 21. That misses our mark of 10%.", "A harder search from other starts, begun on another potential, was made for 7 random cases of this sort (1 slower one had not ended, and may do worse). It changed none of 27 barriers by over 0.03 eV, and 1 more had a value in only one of the searches. Rearranged structures are only met by chance, and it met one over 0.1 eV below the usual search's lowest in none of those cases.", "In 4 random cases at steps, one more layer with a finer k-mesh and more vacuum changed barriers by a mean of 0.02 eV (4% of their mean size) and at most 0.05 eV, and adsorption energies by a mean of 0.01 eV (1% or less of their mean size) and at most 0.01 eV. It changed one case's Ehrlich–Schwoebel barriers by more, from +0.09 to -0.06 eV by a hop, and from -0.07 to -0.16 by exchange. Wider terraces weren't tried. "], "meanings": "An adsorption energy is from the clean slab and the free atom, and is negative where the atom binds. The terrace's hop runs along the step, between the first and second rows behind the edge's own. A barrier for descending counts from the lowest site at the brink, or from the terrace's if the brink has none. An Ehrlich–Schwoebel barrier is the descent's saddle less that of the terrace's hop. In an exchange the adatom takes the place of an atom of the edge, and pushes it out to the step's foot. Exchange on the terrace and along the foot isn't covered, though on some (100) faces it is the terrace's easier move.", "energies_eV": {"barrier for hopping along the step's foot": {"r²SCAN+rVV10": 1.364, "PBEsol": 1.37, "RPBE": 1.3}, "barrier for descending by a hop": {"r²SCAN+rVV10": 0.595, "PBEsol": 0.642, "RPBE": 0.476}, "Ehrlich–Schwoebel barrier, by a hop": {"r²SCAN+rVV10": -0.769, "PBEsol": -0.764, "RPBE": -0.915}, "barrier for descending by exchange": {"r²SCAN+rVV10": 0.51, "PBEsol": 0.548, "RPBE": 0.632}, "Ehrlich–Schwoebel barrier, by exchange": {"r²SCAN+rVV10": -0.855, "PBEsol": -0.858, "RPBE": -0.759}, "energy at the step's foot, from the terrace": {"r²SCAN+rVV10": -1.928, "PBEsol": -1.92, "RPBE": -1.643}, "adsorption energy at the step's foot": {"r²SCAN+rVV10": -7.447, "PBEsol": -8.145, "RPBE": -6.481}}, "agreement_between_methods": ["The barrier for hopping along the step's foot spans 0.070 eV among these 3 methods, or 5% of their mean size.", "The adsorption energy at the step's foot spans 1.664 eV among these 3 methods, or 23% of their mean size.", "Of descent by a hop and descent by exchange, descent by a hop is lower in RPBE, while descent by exchange is lower in r²SCAN+rVV10 and PBEsol.", "They agree on the sign of each energy that more than one of them gives."], "rates_per_second": {"about": "At 25, 100, 250 and 400 °C, for crossing one copy of that saddle from the site that its barrier counts from, by transition-state theory with no tunnelling or recrossing. Every method takes r²SCAN+rVV10's prefactors, which treat the adatom alone, on a held slab, as a quantum harmonic oscillator. The prefactors haven't been checked against measurements, and an error of 0.1 eV in a barrier changes a rate 49-fold at 25 °C and 5.6-fold at 400 °C.", "hopping on the terrace": {"prefactor": "2.4e12, 2.4e12, 2.4e12, 2.4e12 (from vibrations of 2.7, 2.8 and 4.8 THz at the site, and 3.1 and 4.9 THz across the saddle)", "r²SCAN+rVV10": "3.7e4, 1.4e6, 8.4e7, 8.2e8", "PBEsol": "5.3e3, 2.9e5, 2.8e7, 3.5e8", "RPBE": "2.4e4, 9.7e5, 6.6e7, 6.8e8", "fastest_over_slowest": "7, 4.7, 3, 2.4"}, "hopping along the step's foot": {"prefactor": "4.1e12, 4.1e12, 4.1e12, 4.1e12 (from vibrations of 3.1, 3.3 and 4.8 THz at the site, and 2.4 and 5.0 THz across the saddle)", "r²SCAN+rVV10": "3.6e-11, 1.6e-6, 3.0e-1, 2.5e2", "PBEsol": "2.9e-11, 1.3e-6, 2.6e-1, 2.3e2", "RPBE": "4.4e-10, 1.1e-5, 1.2e0, 7.6e2", "fastest_over_slowest": "15, 8.8, 4.7, 3.3"}, "descending by a hop": {"prefactor": "2.4e12, 2.4e12, 2.4e12, 2.4e12 (from vibrations of 2.5, 2.9 and 5.2 THz at the site, and 3.1 and 5.3 THz across the saddle)", "r²SCAN+rVV10": "2.1e2, 2.2e4, 4.4e6, 8.3e7", "PBEsol": "3.3e1, 5.1e3, 1.5e6, 3.7e7", "RPBE": "2.1e4, 8.8e5, 6.1e7, 6.5e8", "fastest_over_slowest": "6.4e2, 1.7e2, 40, 17"}, "descending by exchange": {"prefactor": "2.4e12, 2.4e12, 2.4e12, 2.4e12 (assumed to be that for hopping on the terrace, so these rates may be tenfold off or more)", "r²SCAN+rVV10": "5.7e3, 3.1e5, 2.9e7, 3.6e8", "PBEsol": "1.3e3, 9.4e4, 1.2e7, 1.9e8", "RPBE": "4.9e1, 6.9e3, 1.9e6, 4.4e7", "fastest_over_slowest": "1.2e2, 44, 15, 8.2"}}, "sites_and_saddles_in_r²SCAN+rVV10": {"terrace site": {"nearest_neighbours_A": "1 Ir at 2.43, 2 Ir at 2.46", "distance_beyond_the_edge's_row_A": -3.02, "height_over_the_edge's_row_A": 1.8, "most_displaced_atom_of_the_slab": "Ir, by 0.18 Å", "adatom's_Bader_charge_e": -0.1, "adatom's_Hirshfeld_moment_muB": 0.95, "cell's_moment_muB": 2.08, "change_in_the_work_function_eV": -0.33, "atoms_around_the_adatom_A": "Ir 0.00 0.00 0.00; Ir 0.00 1.35 -2.02; Ir 1.49 -1.20 -1.56; Ir -1.49 -1.19 -1.56; Ir 0.00 -3.39 -1.16; Ir 2.73 1.18 -2.07; Ir -2.73 1.18 -2.07; Ir 0.00 -0.79 -3.90"}, "saddle on the terrace": {"nearest_neighbours_A": "1 Ir at 2.39, 1 Ir at 2.41", "distance_beyond_the_edge's_row_A": -3.42, "height_over_the_edge's_row_A": 1.92, "most_displaced_atom_of_the_slab": "Ir, by 0.18 Å", "adatom's_Bader_charge_e": -0.07, "adatom's_Hirshfeld_moment_muB": 1.31, "cell's_moment_muB": 2.07, "change_in_the_work_function_eV": -0.35, "adatom's_rough_share_of_the_motion_along_the_path": 0.93, "atoms_around_the_adatom_A": "Ir 0.00 0.00 0.00; Ir 0.74 -1.63 -1.59; Ir -0.76 0.89 -2.11; Ir 1.99 0.81 -2.05; Ir -2.04 -1.47 -1.61; Ir 3.41 -1.52 -1.66; Ta -0.72 -3.86 -1.21; Ir 0.66 3.11 -2.60; Ir -3.44 0.82 -2.12; Ir -0.71 -1.19 -3.94"}, "site at the brink": {"energy_over_the_terrace_site_eV": -0.902, "nearest_neighbours_A": "1 Ta at 2.43, 1 Ir at 2.45, 1 Ir at 2.51", "distance_beyond_the_edge's_row_A": -0.57, "height_over_the_edge's_row_A": 1.85, "most_displaced_atom_of_the_slab": "Ta, by 0.20 Å", "adatom's_Bader_charge_e": -0.46, "adatom's_Hirshfeld_moment_muB": 0.0, "change_in_the_work_function_eV": -0.28, "atoms_around_the_adatom_A": "Ir 0.00 0.00 0.00; Ta -1.46 -1.08 -1.61; Ir 1.50 -1.00 -1.66; Ir 0.06 1.37 -2.10; Ir -2.66 1.30 -2.16; Ir 2.80 1.31 -2.16; Ir 0.04 -0.73 -3.93"}, "saddle of the descent by a hop": {"energy_over_the_terrace_site_eV": -0.307, "nearest_neighbours_A": "1 Ta at 2.36, 1 Ir at 2.38", "distance_beyond_the_edge's_row_A": 0.71, "height_over_the_edge's_row_A": 1.88, "most_displaced_atom_of_the_slab": "Ta, by 0.15 Å", "adatom's_Bader_charge_e": -0.52, "adatom's_Hirshfeld_moment_muB": 0.35, "cell's_moment_muB": 0.46, "change_in_the_work_function_eV": -0.13, "adatom's_rough_share_of_the_motion_along_the_path": 0.97, "atoms_around_the_adatom_A": "Ir 0.00 0.00 0.00; Ta 1.45 0.21 -1.86; Ir -1.40 0.29 -1.90; Ir 0.02 2.54 -2.45; Ir 0.03 0.52 -4.22; Ir -1.35 -1.75 -3.68; Ir 1.37 -1.77 -3.68"}, "saddle of the descent by exchange": {"energy_over_the_terrace_site_eV": -0.392, "nearest_neighbours_A": "1 Ta at 2.37, 1 Ir at 2.55", "distance_beyond_the_edge's_row_A": -0.52, "height_over_the_edge's_row_A": 1.27, "most_displaced_atom_of_the_slab": "Ta, by 1.35 Å, with its neighbours 1 Ir at 2.37, 1 Ir at 2.41, 1 Ir at 2.45, 1 Ir at 2.83, 1 Ir at 2.84 Å", "adatom's_Bader_charge_e": -0.5, "adatom's_Hirshfeld_moment_muB": 0.0, "change_in_the_work_function_eV": -0.19, "adatom's_rough_share_of_the_motion_along_the_path": 0.29, "atoms_around_the_adatom_A": "Ir 0.00 0.00 0.00; Ta 0.97 -1.95 -0.93; Ir -1.17 1.59 -1.62; Ir -2.30 -0.70 -1.11; Ir 1.56 1.49 -1.53; Ir 3.05 -0.69 -1.09; Ir -1.14 -0.57 -3.44; Ir 1.54 -0.55 -3.32; Ir 0.14 -2.92 -2.97"}, "site at the step's foot": {"energy_over_the_terrace_site_eV": -1.928, "nearest_neighbours_A": "2 Ir at 2.55, 1 Ta at 2.56, 1 Ir at 2.59, 1 Ir at 2.77", "distance_beyond_the_edge's_row_A": 2.26, "height_over_the_edge's_row_A": -0.0, "most_displaced_atom_of_the_slab": "Ir, by 0.09 Å", "adatom's_Bader_charge_e": -0.34, "adatom's_Hirshfeld_moment_muB": 0.0, "change_in_the_work_function_eV": -0.03, "atoms_around_the_adatom_A": "Ir 0.00 0.00 0.00; Ir -1.34 2.13 -0.42; Ir -1.35 0.12 -2.16; Ta 1.43 2.08 -0.40; Ir 1.42 0.11 -2.16; Ir 0.03 -2.15 -1.75; Ir 0.06 2.44 -2.69; Ir -2.69 -2.18 -1.82; Ir 2.77 -2.17 -1.82"}, "saddle along the step's foot": {"energy_over_the_terrace_site_eV": -0.564, "nearest_neighbours_A": "1 Ir at 2.41, 1 Ir at 2.52, 2 Ir at 2.73", "distance_beyond_the_edge's_row_A": 2.78, "height_over_the_edge's_row_A": -0.1, "most_displaced_atom_of_the_slab": "Ir, by 0.26 Å", "adatom's_Bader_charge_e": -0.11, "adatom's_Hirshfeld_moment_muB": 0.0, "change_in_the_work_function_eV": -0.06, "adatom's_rough_share_of_the_motion_along_the_path": 0.97, "atoms_around_the_adatom_A": "Ir 0.00 0.00 0.00; Ir 0.00 0.67 -2.32; Ir 0.00 2.49 -0.43; Ir 1.35 -1.62 -1.74; Ir -1.35 -1.62 -1.74; Ir 2.74 0.65 -2.16; Ir -2.74 0.65 -2.16; Ta 2.71 2.63 -0.43; Ta -2.71 2.63 -0.43; Ir 0.00 -3.92 -1.33"}}, "clean_surface": {"work_function_eV": {"r²SCAN+rVV10": 5.12, "PBEsol": 5.09, "RPBE": 4.84}}, "free_atom": {"moment_muB": {"r²SCAN+rVV10": 3.0, "PBEsol": 3.0, "RPBE": 3.0}}, "run_times": ["r²SCAN+rVV10 relaxation of a bulk metal in the DFT code (1 atoms): 12 s on 8 vCPUs (AMD EPYC).", "r²SCAN+rVV10 relaxation of a clean slab (80 atoms): 2,007 s on 16 vCPUs (AMD EPYC).", "search for sites and paths on the learned potential PET-MAD-S v1.6.0 (81 atoms): 1,054 s on 8 vCPUs (AMD EPYC).", "r²SCAN+rVV10 single points that steer the search in the DFT code, 10 runs (81 atoms): 233 to 1,028 s each on 16 vCPUs (AMD EPYC, Intel Xeon).", "search for sites and paths on the learned potential PET-MAD-S v1.6.0, corrected to the DFT points so far, 4 runs (81 atoms): 326 to 528 s each on 8 vCPUs (AMD EPYC, Intel Xeon).", "r²SCAN+rVV10 points that settle a minimum, and its search for lower states, in the DFT code, 3 runs (81 atoms): 814 to 2,143 s each on 16 vCPUs (AMD EPYC).", "r²SCAN+rVV10 points that settle a saddle, and its search for lower states, in the DFT code, 7 runs (81 atoms): 981 to 2,465 s each on 16 vCPUs (AMD EPYC, Intel Xeon).", "r²SCAN+rVV10 single point of a clean slab, with the search for lower states, in the DFT code (80 atoms): 1,152 s on 16 vCPUs (AMD EPYC).", "r²SCAN+rVV10 states of a free atom in the DFT code (1 atoms): 242 s on 8 vCPUs (AMD EPYC).", "r²SCAN+rVV10 single points for the adatom's vibrations in the DFT code, 6 runs (81 atoms): 338 to 4,205 s each on 16 vCPUs (AMD EPYC, Intel Xeon).", "PBEsol relaxation of a bulk metal in the DFT code (1 atoms): 8 s on 8 vCPUs (AMD EPYC).", "PBEsol relaxation of a clean slab, 2 runs (80 atoms): 46 to 751 s each on 16 vCPUs (AMD EPYC, Intel Xeon Platinum 8488C).", "PBEsol single point of a clean slab, with the search for lower states, in the DFT code (80 atoms): 1,251 s on 16 vCPUs (Intel Xeon).", "PBEsol states of a free atom in the DFT code (1 atoms): 30 s on 8 vCPUs (AMD EPYC).", "PBEsol points that settle a minimum, and its search for lower states, in the DFT code, 3 runs (81 atoms): 528 to 1,021 s each on 16 vCPUs (AMD EPYC 9755, Intel Xeon).", "PBEsol points that settle a saddle, and its search for lower states, in the DFT code, 6 runs (81 atoms): 448 to 2,203 s each on 16 vCPUs (AMD EPYC, AMD EPYC 9755, Intel Xeon).", "RPBE relaxation of a bulk metal in the DFT code (1 atoms): 9 s on 8 vCPUs (AMD EPYC).", "RPBE relaxation of a clean slab, 2 runs (80 atoms): 51 to 1,756 s each on 16 vCPUs (AMD EPYC, Intel Xeon).", "RPBE single point of a clean slab, with the search for lower states, in the DFT code (80 atoms): 859 s on 16 vCPUs (Intel Xeon).", "RPBE states of a free atom in the DFT code (1 atoms): 49 s on 8 vCPUs (AMD EPYC).", "RPBE points that settle a minimum, and its search for lower states, in the DFT code, 3 runs (81 atoms): 563 to 786 s each on 16 vCPUs (AMD EPYC, Intel Xeon).", "RPBE points that settle a saddle, and its search for lower states, in the DFT code, 6 runs (81 atoms): 611 to 3,309 s each on 16 vCPUs (AMD EPYC, Intel Xeon)."]}